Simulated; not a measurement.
{"formula": "AcCl3", "space_group": "P6_3/m", "property": "lattice thermal conductivity", "of": {"temperature_K": 300}, "method": {"name": "the phonons' Boltzmann equation with three-phonon, four-phonon and isotope scattering, and wave-like tunnelling between branches, on forces from r²SCAN+rVV10", "program": "The DFT code, phono3py 4.13 and FourPhonon 1.3, with our own scripts for the force constants", "known_error": "In our test of r²SCAN near 300 K on 44 crystals that are bonded in three dimensions, it lay typically 13% above single crystals' measured values and 50% above polycrystals', and one in ten was off by a factor of 2."}, "notes": ["The conductivity is a mean over directions, for the perfect lattice as it is at 0 K, whether or not that survives to this temperature.", "The force constants were fitted to the forces in 108 randomly displaced supercells, with Born charges found by perturbation theory with r²SCAN.", "The strongest bonds set the cubic forces' share, which says little of a loosely held atom.", "The carriers' medians are weighted by the heat that each mode carries, and that of the free path needn't be the product of the other two. These medians follow whichever modes still carry the heat, so more scattering can raise them.", "Branches are counted from the lowest at each wavevector.", "The phonons' mesh has 1,377 wavevectors, and a listed mode's share of the heat is that of all its equivalent wavevectors together. The modes nearest Γ also stand for the longer waves that the mesh misses, so their shares, and those of the lowest frequencies, depend on the mesh.", "Tunnelling between branches is in the conductivity, and is left out of the shares of the heat and of the medians.", "Ac is taken as one isotope, and the defects that radioactive decay leaves in a real crystal, which lower its conductivity, are left out.", "Wavevectors q are in the reciprocal axes of the conventional cell.", "The vibrations are calculated without spin–orbit coupling, which can shift them with such heavy atoms.", "The remaining notes are on the crystal's structure and ground state.", "The gap of a halide in r²SCAN+rVV10 is typically 25 to 35% too narrow, by our tests."], "caution": "Some of these results are doubtful; see the notes after them.", "structure": {"cell": {"a": 7.615, "c": 4.553}, "sites": [["Ac", "2c", "1/3", "2/3", 0.25], ["Cl", "6h", 0.3861, 0.0867, 0.25]], "relaxed_in": "r²SCAN+rVV10", "starting_structure": "a measured one from the Crystallography Open Database"}, "values": {"conductivity_W_per_m_K": 2.7, "conductivity_by_axis_W_per_m_K": {"a": 2.1, "b": 2.1, "c": 3.9}, "isotopically_pure_conductivity_W_per_m_K": 2.7, "conductivity_in_100_nm_grains_W_per_m_K": 1.8, "conductivity_by_axis_within_one_100_nm_grain_W_per_m_K": {"a": 1.4, "b": 1.4, "c": 2.8}, "frequency_below_which_heat_is_carried_in_100_nm_grains_cm-1": {"50%": 46, "90%": 135}, "percent_of_heat_by_the_lowest_three_branches_in_100_nm_grains": 75, "lattice_thermal_diffusivity_mm2_per_s": 1.9, "isochoric_heat_capacity_MJ_per_m3_K": 1.38, "heat_carriers": {"median_free_path_nm": 30, "median_speed_km_per_s": 1.8, "median_lifetime_ps": 13, "percent_of_heat_capacity_that_carries_half_the_heat": 1.4}, "frequency_below_which_heat_is_carried_cm-1": {"50%": 38, "90%": 86}, "percent_of_heat_by_frequency_cm-1": {"0 to 20": 27, "20 to 40": 28, "40 to 60": 23, "60 to 80": 11, "80 to 100": 3, "100 to 120": 0, "120 to 140": 2, "140 to 160": 2, "over 160": 4}, "percent_of_heat_by_branch": {"1": 25, "2": 22, "3": 35, "4": 5, "5": 3, "6": 1, "7 to 24": 8}, "modes_that_carry_the_most_heat": [{"branch": 3, "at": "q = (1/9, 0, 0)", "equivalent_wavevectors": 6, "frequency_cm-1": 17, "speed_km_per_s": 2.9, "lifetime_ps": 110, "percent_of_heat": 5.9}, {"branch": 1, "at": "q = (1/9, 0, 1/17)", "equivalent_wavevectors": 12, "frequency_cm-1": 12, "speed_km_per_s": 1.7, "lifetime_ps": 120, "percent_of_heat": 3.4}, {"branch": 3, "at": "q = (1/9, 0, 1/17)", "equivalent_wavevectors": 12, "frequency_cm-1": 26, "speed_km_per_s": 3.6, "lifetime_ps": 26, "percent_of_heat": 3.2}, {"branch": 3, "at": "q = (0, 0, 1/17)", "equivalent_wavevectors": 2, "frequency_cm-1": 17, "speed_km_per_s": 3.8, "lifetime_ps": 130, "percent_of_heat": 3.1}, {"branch": 2, "at": "q = (1/9, 0, 1/17)", "equivalent_wavevectors": 12, "frequency_cm-1": 13, "speed_km_per_s": 1.9, "lifetime_ps": 73, "percent_of_heat": 2.6}, {"branch": 1, "at": "q = (1/9, 0, 0)", "equivalent_wavevectors": 6, "frequency_cm-1": 8, "speed_km_per_s": 1.4, "lifetime_ps": 180, "percent_of_heat": 2.2}, {"branch": 2, "at": "q = (1/9, 0, 0)", "equivalent_wavevectors": 6, "frequency_cm-1": 13, "speed_km_per_s": 2.2, "lifetime_ps": 75, "percent_of_heat": 2.2}, {"branch": 3, "at": "q = (1/9, 0, 2/17)", "equivalent_wavevectors": 12, "frequency_cm-1": 39, "speed_km_per_s": 3.5, "lifetime_ps": 19, "percent_of_heat": 1.8}], "heat_capacity_weighted_anharmonic_linewidth_percent_of_frequency": 2.0, "cubic_forces_at_classical_thermal_displacements_percent_of_harmonic": 18, "four_phonon_percent_of_heat_carrying_phonons_scattering": 5, "tunnelling_percent_of_conductivity": 5}, "ground_state": {"method": "r²SCAN+rVV10", "program": "dft", "energy_above_hull_meV_per_atom": 0, "magnetic_order": "none"}, "notes_on_the_results": {"notes": ["The conductivity would be 5% higher without four-phonon scattering, and 1% lower in the relaxation-time approximation.", "Our own correction for the longest sound waves, which phono3py's mesh samples poorly, gives 10% of the conductivity.", "The grains' walls are taken to scatter every phonon. The conductivity in grains includes 0.14 W/(m K) of tunnelling, which was calculated again with the walls' scattering added to the modes' widths. The values by axis within one grain include tunnelling.", "Tunnelling isn't calculated again for the mean values without four-phonon scattering and with one isotope of each element, but is held at 0.14 W/(m K).", "By the fitted force constants, the lowest optical mode at Γ is 66 cm⁻¹, moving the atoms mostly along c, with 95% of its kinetic energy on Ac; and the lowest mode of the waves that double the cell, at M, is 25 cm⁻¹, moving the atoms mostly perpendicular to c, with 72% of its kinetic energy on Ac and 28% on Cl. Under 40 cm⁻¹ the fit can be off by tens of cm⁻¹, and can hide a weak instability. A mode can be low because its atoms are heavy, so these shares needn't show which atom is held most loosely.", "A separate calculation of its harmonic spectrum, by frozen waves, found no imaginary mode at its own wavevectors.", "The remaining notes are on the crystal's structure and ground state.", "Learned potentials relaxed some other structures of this formula and put them higher, and DFT didn't calculate them, so one may still be lower."]}, "run_times": {"this_property": ["Drawing of randomly displaced supercells: 1 s on 4 vCPUs (Intel Xeon).", "r²SCAN+rVV10 single point, 82 runs: from 60 s (24 atoms, 2×2×2 k-mesh) to 3.4 min (40 atoms, 3 k-points) on 4 vCPUs, summing to 2.5 h.", "r²SCAN+rVV10 single point, 30 runs: from 27 s (24 atoms, 12 k-points) to 54 s (40 atoms, 2×2×2 k-mesh) on 16 vCPUs (AMD EPYC), summing to 21 min.", "r²SCAN DFPT permittivity and Born charges with their ground state (8 atoms, 45 k-points, 96-point k-mesh for the field's response in a reduced basis, 640-point k-mesh for the sum of the electric susceptibility): 3.4 min on 4 vCPUs (AMD EPYC).", "phono3py and FourPhonon, phonon Boltzmann transport with three-phonon scattering and randomly sampled four-phonon processes, after a fit of force constants to given forces (8 atoms, 1,377 three-phonon q-points): 4.9 min on 16 vCPUs (Intel Xeon).", "Together these used 17 vCPU-hours."]}}